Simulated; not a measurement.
{"formula": "Tl2AuSbBr6", "space_group": "P1", "property": "orbital make-up of the electronic states", "method": {"name": "r²SCAN+rVV10, with Löwdin's projections of the states", "program": "our DFT code", "known_error": "In our tests on 61 crystals, our DFT code and VASP agreed within 0.05 eV on a centre and 1 point on a share nine times in ten, but another choice of orbitals often changes a share by 10 to 60% of itself, and typically moves a centre by 0.1 eV, or by 0.3 for an early metal's d and 0.7 for a metal's p."}, "notes": ["Our DFT code projects the states on free atoms' orbitals, made orthogonal by Löwdin's method, and our own script averages over energy, so counts and shares are approximate.", "A shell's centre is the mean energy of the middle 80% of its filled states, over all its element's atoms, and its marks are the means around their 10% and 90% points. Its count includes its share of the bonds, so a formally empty shell has one too.", "Energies are from the valence-band top, and states are counted down to −12 eV, or −17 for Tl 6s, Tl 6p, Sb 5s, Sb 5p and Br 4p. A shell may have gaps between its marks, so its centre is a mean and needn't be a level. Weight in a distant band can pull a mark far out, and the centre too.", "The shares of the highest filled and the lowest empty state are means over any states that are degenerate with them. Those within 0.3 eV can differ, since a flatter band nearby can outweigh that state.", "The rest of the states lies in shells that aren't named, such as most elements' outer s, or in no orbital, as between the atoms. Most metals' empty p shells aren't projected on, so their neighbours' counts and shares take in part of that weight.", "These states are calculated without spin–orbit coupling, which would split Au 5d, Br 4p, Sb 5p and Tl 6p.", "The remaining notes are on the crystal's structure and ground state.", "In our tests on compounds of Rh, Ir, Pd, Pt or Au with oxygen or a halogen, the gap in r²SCAN+rVV10 was typically 30 to 50% narrower than HSE06's, which may itself be too wide.", "With spin–orbit coupling a gap in r²SCAN+rVV10 is usually too narrow, so it needn't be nearer the real one than the gap without."], "caution": "The crystal's structure or ground state is in some doubt; see the notes after the results.", "values": {"filled_shells": {"Tl 6s": {"electrons_per_atom": 2.0, "centre_eV": -4.1, "lower_mark_eV": -5.2, "upper_mark_eV": -1.0}, "Tl 6p": {"electrons_per_atom": 0.8, "centre_eV": null, "lower_mark_eV": null, "upper_mark_eV": -1.4}, "Au 5d": {"electrons_per_atom": 9.6, "centre_eV": -2.8, "lower_mark_eV": -4.6, "upper_mark_eV": -1.1}, "Sb 5s": {"electrons_per_atom": 2.0, "centre_eV": -7.66, "lower_mark_eV": -11.6, "upper_mark_eV": -0.3}, "Sb 5p": {"electrons_per_atom": 2.2, "centre_eV": null, "lower_mark_eV": null, "upper_mark_eV": -2.4}, "Br 4p": {"electrons_per_atom": 5.3, "centre_eV": -2.3, "lower_mark_eV": -4.6, "upper_mark_eV": -0.9}}, "shares_within_0.3_eV_of_the_valence_band_top_percent": {"Br 4p": 71, "Sb 5s": 16, "Au 5d": 8, "Tl 6s": 1, "Tl 6p": 1, "Sb 5p": 1, "the rest": 3}, "shares_within_0.3_eV_of_the_conduction_band_bottom_percent": {"Tl 6p": 32, "Br 4p": 22, "Sb 5p": 15, "Au 5d": 6, "Tl 6s": 1, "Sb 5s": 1, "the rest": 24}, "shares_of_the_highest_filled_state_percent": {"Br 4p": 69, "Sb 5s": 14, "Au 5d": 9, "Tl 6s": 2, "Sb 5p": 1, "the rest": 5}, "shares_of_the_lowest_empty_state_percent": {"Tl 6p": 47, "Br 4p": 20, "Au 5d": 7, "Sb 5p": 2, "the rest": 24}}, "structure": {"cell": {"a": 7.699, "b": 7.797, "c": 7.794, "alpha": 94.93, "beta": 116.72, "gamma": 120.51}, "sites": [["Tl", "1a", 0, 0, 0], ["Tl", "1a", 0.0387, 0.6407, 0.5052], ["Au", "1a", 0.3134, 0.1243, 0.8027], ["Sb", "1a", 0.4879, 0.8208, 0.2533], ["Br", "1a", 0.017, 0.1781, 0.588], ["Br", "1a", 0.0163, 0.573, 0.9258], ["Br", "1a", 0.4125, 0.0729, 0.4403], ["Br", "1a", 0.4393, 0.5838, 0.4782], ["Br", "1a", 0.6472, 0.1215, 0.0435], ["Br", "1a", 0.6377, 0.6262, 0.0942]], "relaxed_in": "r²SCAN+rVV10", "starting_structure": "a calculated one from the Alexandria database"}, "ground_state": {"method": "r²SCAN+rVV10", "program": "our DFT code", "energy_above_hull_meV_per_atom": 50, "magnetic_order": "none"}, "notes_on_the_results": {"notes": ["Part of Tl 6p lies far down, among the s bands, which pull its lower mark down to −14.8 eV, and can pull its centre too, which comes out at −4.12 eV, so neither is given as a value.", "Part of Sb 5p lies far down, among the s bands, which pull its lower mark down to −12.8 eV, and can pull its centre too, which comes out at −4.59 eV, so neither is given as a value.", "The remaining notes are on the crystal's structure and ground state.", "The crystal's relaxation moved far from the starting structure.", "The crystal's strongest bonds, judged by their lengths, formed layers before its relaxation, and now form a three-dimensional network."]}, "run_times": {"this_property": ["Our DFT code, r²SCAN+rVV10 single point with density of states (10 atoms, 80 k-points, 810-point k-mesh for the density of states): 2.9 min on 16 vCPUs (Intel Xeon)."]}}